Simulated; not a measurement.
{"fragment": "SiH2I", "formula": "SiH2I", "face": "Ti₅Si₃(0001)", "about": "Part of a network of reactions for the thermal atomic layer deposition of Ti5Si3 on itself. The slab was cut from the crystal at rev-vdW-DF2's lattice (a = 7.444, c = 5.105 Å), and is 7.7 Å thick, with its lowest 53% of atoms held and Si and Ti outermost. In rev-vdW-DF2 it had the lowest surface energy of 13 endings of 3 low-index faces that aren't polar, each in its smallest cell, at chemical potentials midway between those of the film's equilibria with its two neighbouring solids. It's a magnet in rev-vdW-DF2, with up to 0.3 μB on an atom, and the learned potentials that proposed its structures take no spin. In rev-vdW-DF2's tests of this slab with Cl, CO and an adatom, a finer k-mesh than the energies' moved an energy of adsorption by up to 0.005 eV (0.2%), and more held layers by 0.08 eV (3.8%), where the percentages are of those energies' mean size. The moments lie in the slab's held underside, and the calculated crystal has none. They vary by a few μB a cell with the method and the k-mesh, at little cost in energy. r²SCAN+rVV10 would make the clean slab a stronger magnet, and 10 meV an atom lower than without spin, but that state isn't used.", "method": "Plane-wave PAW DFT. rev-vdW-DF2 made the structures and vibrations, from starts that learned potentials proposed, and r²SCAN+rVV10, optB88-vdW and RPBE are single points on those structures. optB88-vdW is close kin to rev-vdW-DF2, so their agreement shows little, and RPBE has no dispersion, so it binds large fragments too weakly. A star marks what is adsorbed. Each fragment is alone in its cell on a clean face, where a film that grows is crowded and rough. Energies are electronic, with no zero-point energy unless they say so. The slab is Ti54Si36, with its lowest 48 atoms held, in a cell of 1.44 nm² by 25 Å, with a dipole correction. Its k-mesh is 2×2 shifted for structures and 3×3 shifted for energies, which are extrapolated from a Gaussian smearing of 0.2 eV. Each energy had a search for lower electronic states. rev-vdW-DF2's also tested for a magnet, and the other methods have spin only where it found one. Free molecules and solids were relaxed in rev-vdW-DF2 too, in cells and meshes of their own, and each method has one cutoff for them and the slab. Atoms count as bonded within 1.22 times the sum of their covalent radii plus 0.1 Å, and hollows of different stacking aren't told apart. Wavenumbers are with the slab held still, so by the reduced mass the stretch of a bond to one of its atoms is too low, by up to about half where that atom is much the lighter.", "search": "The learned potential PET-MAD relaxed 40 starts, which were made by docking it at random sites. It then tried 16 changes to the lowest. Another learned potential relaxed 96 more starts. DFT relaxed 2 of the proposed structures.", "known_errors": ["Against 9 binding energies of H, O and small molecules on Ru, Rh and Ir, derived from measurements, the mean absolute error was 0.33 eV (29% of the mean size) in rev-vdW-DF2, 0.49 (43%) in r²SCAN+rVV10, 0.33 (29%) in optB88-vdW and 0.29 (25%) in RPBE. In rev-vdW-DF2, all of them were too strong. RPBE's error is mostly that of NH₃ and two alkanes, which it binds too weakly or not at all. In rev-vdW-DF2, 7 differences between them of over 0.2 eV (0.61 on average) were 25% off, and 100% had the right sign. So rev-vdW-DF2 missed our pass mark (0.2 eV and 25%, with differences under 50% off and 85% right in sign). Trends between faces are barely tested. No measured case had a halogen, a precursor or a large ligand, or was on Mo or a compound.", "A random 75 early fragments were searched again, about three times as hard and from another seed. In rev-vdW-DF2 that found a state over 0.1 eV lower (3% of a mean formation energy) in 6 of them, by at most 0.8 eV. The larger ones among them had had about 50 to 65 starts on PET-MAD, where later ones have 112."], "first_starts_that_became_something_else_on_PET-MAD": {"SiH2* + I*": 17, "SiHI* + H*": 6, "SiH* + H* + I*": 4}, "formation_energy_eV": {"reaction": "SiH4(g) + HI(g) → SiH2I* + 1.5 H2(g)", "rev-vdW-DF2": -3.3, "r²SCAN+rVV10": -3.42, "optB88-vdW": -3.2, "RPBE": -2.31, "range": "1.11 eV, 36% of their mean size (0.22 eV without RPBE)", "signs": "agree"}, "in_rev-vdW-DF2": {"bonded": "Si to 3 Ti; I to 1 Ti", "bonds_to_the_slab_Å": {"Si1–Ti(s)": [2.49, 2.5, 2.6], "I4–Ti(s)": [2.99]}, "own_bonds_Å": {"Si1–H2": 1.55, "Si1–H3": 1.56, "Si1–I4": 2.55}, "bader_charge_e": -0.77, "bader_charges_e": {"Si1": 0.96, "H2": -0.64, "H3": -0.64, "I4": -0.46}, "work_function_eV": {"clean": 4.54, "with_it": 4.5}, "d_band_centre_of_the_bonded_atoms_when_clean_eV": 0.95, "moment_of_the_cell_μB": {"clean": 2.07, "with_it": 2.11}, "largest_move_of_a_slab_atom_Å": 0.12, "wavenumbers_cm-1": "40 50 99 229 254 328 519 643 662 819 1787 1829", "structure_Å": "Si1 0.00 0.00 1.54; H2 1.28 0.76 1.97; H3 -1.28 0.77 1.97; I4 0.00 -2.15 2.91; Ti(s) 0.00 -2.04 -0.08; Ti(s) -1.64 0.79 -0.17; Ti(s) 1.64 0.79 -0.17"}, "doubts": ["Some of these results are doubtful; see the notes after them."], "notes_on_the_results": {"doubts": ["It has no spin in r²SCAN+rVV10, which would make the slab a stronger magnet. Its energy includes rev-vdW-DF2's change with spin less the clean slab's, of -0.01 eV.", "It had the program's warning on its electronic state: unconfirmed state."]}, "run_times": ["a search for a fragment's poses with the learned potential PET-MAD (94 atoms): 249 s on 16 vCPUs (AMD EPYC).", "relaxations with a learned potential, and not DFT (94 atoms): 14 s on one shared H100.", "rev-vdW-DF2 relaxation of a slab, 3 runs (90 to 94 atoms): 360 to 2,599 s each on 16 vCPUs (AMD EPYC, Intel Xeon).", "rev-vdW-DF2 single point on a slab, with a search for lower electronic states, 5 runs (90 to 94 atoms): 38 to 9,352 s each on 16 vCPUs (AMD EPYC, Intel Xeon).", "r²SCAN+rVV10 single point on a slab, with a search for lower electronic states, 2 runs (90 to 94 atoms): 154 to 334 s each on 16 vCPUs (AMD EPYC, Intel Xeon).", "optB88-vdW single point on a slab, with a search for lower electronic states, 2 runs (90 to 94 atoms): 889 to 1,339 s each on 16 vCPUs (AMD EPYC).", "RPBE single point on a slab, with a search for lower electronic states, 2 runs (90 to 94 atoms): 1,175 to 1,701 s each on 16 vCPUs (AMD EPYC).", "rev-vdW-DF2 force constants of an adsorbate by finite differences in the DFT code (94 atoms): 1,072 s on 16 vCPUs (AMD EPYC)."]}